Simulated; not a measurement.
{"series": "Defects on Al's site in AlN, at a charge of +3, as scatterers of heat", "what_changes": "the guest", "about": "These values are gathered from the members' own records, and the series may have further members that aren't given here. A pair of members is compared in the methods that have both. The methods disagree on it if two put it in opposite orders, each by more than any stated margin, and it's otherwise too close to tell if one is within that margin. Signs are counted likewise. A percentage is null where the mean size is within the margin. Agreement between methods doesn't show that they're right.", "quantities": [{"quantity": "the thermal resistivity that 1e20 defects per cm³ add at 300 K, in m K/kW", "methods_and_checks": ["Each value is from VASP's force constants in that method, our T-matrix for one defect, and phono3py's Boltzmann equation, with our own sum over the three lowest branches. HSE06 and PBEsol take part of their force constants from r²SCAN, so the three aren't independent. Scattering by free carriers is left out, and for dopants that give them the measured added resistivity is typically four times r²SCAN's. For other impurities r²SCAN's is typically off by a factor of 1.6, either way. Both missed our pass mark of 1.5. Defects nearly always lower the conductivity, so the tally of signs says little here."], "members": [{"member": "Mo", "r²SCAN": 5.72, "HSE06": 5.78, "PBEsol": 6.38}, {"member": "W", "r²SCAN": 8.9, "HSE06": 9.04, "PBEsol": 9.69}], "agreement": {"all methods": {"on_each_member's_sign": {"agree": 2, "disagree": 0}, "on_each_pair's_order": {"agree": 1, "disagree": 0}}, "HSE06 against r²SCAN": {"on_each_member's_sign": {"agree": 2, "disagree": 0}, "on_each_pair's_order": {"agree": 1, "disagree": 0}, "mean_difference": 0.1, "mean_absolute_difference_as_percent_of_the_mean_size": 1.4, "mean_absolute_difference_in_changes_between_members_as_percent_of_their_mean_size": 2.5}, "PBEsol against r²SCAN": {"on_each_member's_sign": {"agree": 2, "disagree": 0}, "on_each_pair's_order": {"agree": 1, "disagree": 0}, "mean_difference": 0.725, "mean_absolute_difference_as_percent_of_the_mean_size": 9.9, "mean_absolute_difference_in_changes_between_members_as_percent_of_their_mean_size": 4.1}}}, {"quantity": "the fall in the conductivity, as a mean over directions, at 300 K with 1e20 defects per cm³, in per cent", "methods_and_checks": ["Each value is from VASP's force constants in that method, our T-matrix for one defect, and phono3py's Boltzmann equation, with our own sum over the three lowest branches. HSE06 and PBEsol take part of their force constants from r²SCAN, so the three aren't independent. Scattering by free carriers is left out, and for dopants that give them the measured added resistivity is typically four times r²SCAN's. For other impurities r²SCAN's is typically off by a factor of 1.6, either way. Both missed our pass mark of 1.5. Defects nearly always lower the conductivity, so the tally of signs says little here."], "members": [{"member": "Mo", "r²SCAN": 66.0, "HSE06": 65.9, "PBEsol": 66.3}, {"member": "W", "r²SCAN": 75.1, "HSE06": 75.1, "PBEsol": 74.9}], "agreement": {"margin": 1.0, "all methods": {"on_each_member's_sign": {"agree": 2, "disagree": 0}, "on_each_pair's_order": {"agree": 1, "disagree": 0}}, "HSE06 against r²SCAN": {"on_each_member's_sign": {"agree": 2, "disagree": 0}, "on_each_pair's_order": {"agree": 1, "disagree": 0}, "mean_difference": -0.05, "mean_absolute_difference_as_percent_of_the_mean_size": 0.1, "mean_absolute_difference_in_changes_between_members_as_percent_of_their_mean_size": 1.1}, "PBEsol against r²SCAN": {"on_each_member's_sign": {"agree": 2, "disagree": 0}, "on_each_pair's_order": {"agree": 1, "disagree": 0}, "mean_difference": 0.05, "mean_absolute_difference_as_percent_of_the_mean_size": 0.4, "mean_absolute_difference_in_changes_between_members_as_percent_of_their_mean_size": 5.5}}}, {"quantity": "the guest's mean stiffness against being moved alone, as a change in per cent from that of the atom that it replaces", "methods_and_checks": ["Each value is from VASP's force constants in that method, our T-matrix for one defect, and phono3py's Boltzmann equation, with our own sum over the three lowest branches. HSE06 and PBEsol take part of their force constants from r²SCAN, so the three aren't independent. Scattering by free carriers is left out, and for dopants that give them the measured added resistivity is typically four times r²SCAN's. For other impurities r²SCAN's is typically off by a factor of 1.6, either way. Both missed our pass mark of 1.5."], "members": [{"member": "Mo", "r²SCAN": 97.0, "HSE06": 108.0, "PBEsol": 101.0}, {"member": "W", "r²SCAN": 126.0, "HSE06": 136.0, "PBEsol": 128.0}], "agreement": {"margin": 2.0, "all methods": {"on_each_member's_sign": {"agree": 2, "disagree": 0}, "on_each_pair's_order": {"agree": 1, "disagree": 0}}, "HSE06 against r²SCAN": {"on_each_member's_sign": {"agree": 2, "disagree": 0}, "on_each_pair's_order": {"agree": 1, "disagree": 0}, "mean_difference": 10.5, "mean_absolute_difference_as_percent_of_the_mean_size": 9.4, "mean_absolute_difference_in_changes_between_members_as_percent_of_their_mean_size": 3.4}, "PBEsol against r²SCAN": {"on_each_member's_sign": {"agree": 2, "disagree": 0}, "on_each_pair's_order": {"agree": 1, "disagree": 0}, "mean_difference": 3.0, "mean_absolute_difference_as_percent_of_the_mean_size": 2.7, "mean_absolute_difference_in_changes_between_members_as_percent_of_their_mean_size": 6.9}}}]}